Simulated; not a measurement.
{"formula": "ZrSnO4", "space_group": "I4_1/a", "property": "band gap under pressure", "method": {"name": "r²SCAN, from cells of slightly less and more volume with the shape and atoms relaxed, at 0 K", "program": "dft", "known_error": "In our tests of r²SCAN on nine mostly stiff crystals without moments, the gap's dE/d ln V was on average 1.0 eV from the measured one and its dE/dP 7 meV per GPa, though a soft crystal's error per GPa can be many times that."}, "notes": ["The slopes leave out spin–orbit coupling, which can change them.", "The remaining notes are on the crystal's structure and ground state.", "The gap in r²SCAN is typically 20 to 30% too narrow, by our tests."], "caution": "Some of these results are doubtful; see the notes after them.", "structure": {"origin_choice": 2, "cell": {"a": 5.088, "c": 10.625}, "sites": [["Zr", "4a", 0, 0.25, 0.125], ["Sn", "4b", 0, 0.25, 0.625], ["O", "16f", 0.2078, 0.0178, 0.2833]], "relaxed_in": "r²SCAN", "starting_structure": "a calculated one from the Open Quantum Materials Database"}, "values": {"gap_slope_with_pressure_meV_per_GPa": 33.0, "gap_slope_with_log_volume_eV": -6.22, "least_direct_gap_slope_with_log_volume_eV": -6.43, "hydrostatic_bulk_modulus_GPa": 189}, "ground_state": {"method": "r²SCAN", "program": "dft", "energy_above_hull_meV_per_atom": 82, "band_gap_eV": 3.95, "band_gap_with_spin_orbit_eV": 3.95, "magnetic_order": "none"}, "notes_on_the_results": {"notes": ["With 2% less and more volume (steps of 0.02 in ln V), and the shape and atoms relaxed, the pressure changes by +3.95 and −3.59 GPa, which is a bulk modulus of 189 GPa. Each 1% of volume changes a by 0.26% and c by 0.48%.", "The r²SCAN gap changes by +120 meV when squeezed and by −129 meV when stretched, so dE/d ln V is −6.22 eV and dE/dP is 33.0 meV per GPa.", "The least direct gap changes by +128 meV when squeezed and by −129 meV when stretched, so its dE/d ln V is −6.43 eV and its dE/dP is 34.1 meV per GPa.", "In this method a strain lowers the structure's energy, so it is mechanically unstable, and these results are for it with its symmetry kept.", "The remaining notes are on the crystal's structure and ground state.", "Another structure of this formula, one from Alexandria in space group Cmmm, lies 41 meV per atom below the crystal."]}, "run_times": {"this_property": ["r²SCAN relaxation in a fixed cell, 5 runs (12 atoms, 288 k-points): from 7 s (1 step) to 10 s (5 steps) on 16 vCPUs (AMD EPYC), summing to 44 s.", "r²SCAN single point with band energies, 3 runs (12 atoms, 75 k-points, bands at 24 k-points): 8 to 9 s each on 4 vCPUs (AMD EPYC), summing to 26 s.", "Together these used 13 vCPU-minutes."]}}